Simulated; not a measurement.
{"formula": "CsBaScBr6", "space_group": "P-31c", "property": "spin–orbit splittings at the band edges", "method": {"name": "r²SCAN with spin–orbit coupling", "program": "dft", "known_error": "In our tests on 11 semiconductors with no atom heavier than tellurium, r²SCAN's split-off energies were typically 5% under the measured ones (in Carrier and Wei, arXiv:cond-mat/0403409), while its gaps are usually too narrow, and its spin splittings have had only one test against measurement (Sakano et al., arXiv:1205.3005)."}, "notes": ["The bands, and so the gap, were made self-consistent with spin–orbit coupling, with no atom moved.", "The crystal has an inversion, which with time reversal keeps every level twofold, so no band's spins are split.", "The remaining notes are on the crystal's structure and ground state.", "The gap of a halide in r²SCAN+rVV10 is typically 25 to 35% too narrow, by our tests."], "caution": "Some of these results are doubtful; see the notes after them.", "values": {"r²SCAN_gap_without_the_coupling_eV": 3.91, "r²SCAN_gap_with_the_coupling_eV": 3.81, "valence_top_at": "Γ", "conduction_bottom_at": "Γ", "valence_spin_splitting_meV": 0, "valence_spin_splitting_coefficient_α_eV_Å": 0, "conduction_spin_splitting_meV": 0, "conduction_spin_splitting_coefficient_α_eV_Å": 0}, "structure": {"cell": {"a": 7.881, "c": 13.711}, "sites": [["Cs", "2b", 0, 0, 0], ["Ba", "2c", "1/3", "2/3", 0.25], ["Sc", "2d", "2/3", "1/3", 0.25], ["Br", "12i", 0.0517, 0.4042, 0.6355]], "relaxed_in": "r²SCAN+rVV10", "starting_structure": "a calculated one from the Alexandria database"}, "ground_state": {"method": "r²SCAN+rVV10", "program": "dft", "energy_above_hull_meV_per_atom": 100, "magnetic_order": "none"}, "notes_on_the_results": {"notes": ["Without the coupling, the valence edge at Γ has three levels within 18 meV. With it, the second pair of levels there lies 24 meV lower than the first, and the third 100 meV lower. The closest fit to one threefold level has a split-off energy of 87 meV. That doesn't count as a value, since without the coupling another level lies only 96 meV beyond them, and may be among those pairs.", "Without the coupling, the conduction edge isn't a threefold level that lies clear of the other bands, so it gets no split-off energy."]}, "run_times": {"this_property": ["r²SCAN single point, 2 runs (18 atoms): 26 s (18 k-points) and 31 s (75 k-points) on 4 vCPUs (Intel Xeon).", "r²SCAN single point with band energies, 3 runs (18 atoms, 18 k-points): from 11 s (bands at 38 k-points) to 14 s (bands at 30 k-points) on 16 vCPUs (Intel Xeon), summing to 38 s.", "r²SCAN+SOC single point with band energies (18 atoms, 18 k-points, with a search for the band edges over many further k-points): 18 s on 16 vCPUs (Intel Xeon).", "Together these used 19 vCPU-minutes."]}}